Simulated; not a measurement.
{"formula": "MgMn2S4", "space_group": "P2/m", "property": "magnetic ordering temperature, exchange couplings and magnons", "method": {"name": "r²SCAN fit to collinear orders' energies, with a classical Monte Carlo", "program": "The DFT code and UppASD 6.0.2", "known_error": "On insulators in our tests, it came within a quarter of the measured ordering temperature for 8 of 17, and was mostly too high."}, "notes": ["These values belong to the calculated collinear order, which may well not be the real one, and another order would have others.", "The couplings are from the energies of collinear orders, with the relaxed crystal held. 30 runs were made, in cells of up to 28 atoms. The k-meshes have 40 to 150 points. The order's distortion, which is averaged out of the structure, is left out of these runs too. It lowers the calculated order, so the model can understate that order's stability and its ordering temperature.", "The Curie–Weiss temperature is much rougher than an ordering temperature, and can have the wrong sign where couplings compete.", "A coupling's neighbours are the number of such pairs that an atom of its first site has, on average.", "With the same couplings, quantum spins S would have mean-field and Curie–Weiss temperatures (S + 1)/S times as large as these classical ones.", "For Cr, Mn, Fe and Ni, r²SCAN's couplings are about 1.2 to 2.2 times too strong (judging by Alaei et al., arXiv:2504.15764). Classical spins order too low, which partly hides that in the temperature.", "An element's sites are numbered as they come in the structure.", "The remaining notes are on the crystal's structure and ground state.", "r²SCAN can choose the wrong magnetic order, or give one to a crystal that really has none."], "caution": "Some of these results are doubtful; see the notes after them.", "values": {"neel_temperature_K": null, "mean_field_temperature_K": null, "curie_weiss_temperature_K": 76, "model_keeps_the_order": null, "magnon_bandwidth_meV": null, "mean_spins_with_what_they_induce_μB": {"Mn1": 4.0, "Mn2": 4.0}, "chief_couplings": [{"pair": "Mn1–Mn1", "distance_Å": 3.4, "neighbours": 2, "spins": "opposed", "J_meV": -24.9}, {"pair": "Mn2–Mn2", "distance_Å": 3.4, "neighbours": 2, "spins": "opposed", "J_meV": -20.3}, {"pair": "Mn1–Mn2", "distance_Å": 4.64, "neighbours": 4, "spins": "half opposed", "J_meV": 6.0}, {"pair": "Mn1–Mn2", "distance_Å": 4.76, "neighbours": 4, "spins": "half opposed", "J_meV": 8.4}, {"pair": "Mn1–Mn2", "distance_Å": 6.77, "neighbours": 4, "spins": "half opposed", "J_meV": 1.7}]}, "structure": {"cell": {"a": 6.032, "b": 3.404, "c": 6.355, "beta": 91.74}, "sites": [["Mg", "1a", 0, 0, 0], ["Mn", "1d", 0.5, 0, 0], ["Mn", "1f", 0, 0.5, 0.5], ["S", "2m", 0.205, 0, 0.6659], ["S", "2n", 0.2886, 0.5, 0.1598]], "relaxed_in": "r²SCAN", "starting_structure": "a calculated one from the Materials Project"}, "ground_state": {"method": "r²SCAN", "program": "dft", "energy_above_hull_meV_per_atom": 77, "magnetic_order": "antiferromagnetic"}, "notes_on_the_results": {"notes": ["They are fitted to E = −Σ J e·e over pairs of unit vectors, so a positive J favours parallel spins. There are 16 couplings, out to 7.2 Å, which take in those of longer bonds. Of the couplings, 11 are too small to tell from none, and taken as none. The fit misses the energies by 2.2 meV per spin, where those energies span 82 meV per spin. With only 7 of the couplings it misses by 2.7, so the others may be standing in for something else, and the results are rough.", "All of one atom's couplings add up to: Mn1 +49.7, Mn2 +40.7 meV. In such a sum each counts as positive where it favours this order. In the model, parallel spins lie 13 meV per spin above this order, with the structure held.", "Cooled in UppASD, the model ends in a spiral or canted state, 2.1 meV per spin below this order. That gain is 8.4% of the cooled state's energy. In that state the Mn1–Mn2 pairs at 4.64 Å that are opposed in this order have a mean cosine of +0.22, and the Mn1–Mn2 pairs at 4.76 Å that are opposed in this order have a mean cosine of +0.22. The gain is under twice what the fit misses its own energies by, so it doesn't show which state is really lower.", "In a classical Monte Carlo (UppASD) the cooled state orders at 57 K, against 194 K in mean field. Since that state isn't the collinear order that was calculated, neither of its temperatures is given as a value.", "The remaining notes are on the crystal's structure and ground state.", "Another structure of this formula, one from the Materials Project in space group Imma, lies 35 meV per atom below the crystal.", "In its magnetic order, a distortion shifts atoms by up to 0.01 Å, which is averaged out in the structure that is given.", "Without a U, the gap in r²SCAN of a compound with moments on an open d shell can be several times too narrow."]}, "run_times": {"this_property": ["r²SCAN single point, 28 runs (spin-polarised): from 7 s (14 atoms, 84 k-points) to 23 s (28 atoms, 48 k-points) on 16 vCPUs, summing to 6.0 min.", "r²SCAN single point, 2 runs (7 atoms, 150 k-points, spin-polarised): 9 to 10 s each on 4 vCPUs (AMD EPYC).", "UppASD, classical Heisenberg Monte Carlo temperature scan with the model's ground state (4 spins and 28 couplings per cell, supercells of some thousands of spins): 27 s on 16 vCPUs (AMD EPYC).", "Together these used 1.7 vCPU-hours."]}}